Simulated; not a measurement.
{"formula": "KCaZnBr5", "space_group": "C2/c", "property": "effective masses", "method": {"name": "r²SCAN+rVV10 without spin–orbit coupling or phonons, as the bare bands' conductivity masses, averaged over each edge's carriers at 300 K", "program": "The DFT code and BoltzTraP2 26.3.1", "known_error": "In our tests against HSE06 with spin–orbit coupling, r²SCAN's mean masses were 8% off for the electrons of 12 semiconductors and 13% off for the holes of nine, which were mostly too light."}, "notes": ["A carrier's mass is the harmonic mean over directions.", "The distance to the next band is the least at one k-point, among the states within 0.1 eV of the edge.", "The remaining notes are on the crystal's structure and ground state.", "The gap of a halide in r²SCAN+rVV10 is typically 25 to 35% too narrow, by our tests."], "structure": {"cell": {"a": 9.259, "b": 12.283, "c": 10.034, "beta": 113.21}, "sites": [["K", "4e", 0, 0.3539, 0.25], ["Ca", "4a", 0, 0, 0], ["Zn", "4e", 0, 0.6835, 0.25], ["Br", "4e", 0, 0.0947, 0.25], ["Br", "8f", 0.129, 0.2103, 0.6283], ["Br", "8f", 0.1765, 0.4304, 0.9439]], "relaxed_in": "r²SCAN+rVV10", "starting_structure": "a calculated one from the Alexandria database"}, "values": {"electron_mass_mₑ": 0.42, "electron_masses_by_direction_mₑ": {"along b": 0.4, "at 3° from [101]": 0.41, "at 8° from [10−1]": 0.46}, "electron_density_of_states_mass_mₑ": 0.41, "effective_density_of_conduction_states_at_300_K_per_cm3": 6.6e+18, "conduction_bottom_at": "Γ", "distance_to_the_next_conduction_band_eV": 0.72, "hole_mass_mₑ": 2.6, "hole_masses_by_direction_mₑ": {"at 5° from [101]": 1.4, "along b": 3.9, "at 10° from [10−1]": 5.2}, "hole_density_of_states_mass_mₑ": 2.5, "effective_density_of_valence_states_at_300_K_per_cm3": 1e+20, "valence_top_at": "Γ", "distance_to_the_next_valence_band_eV": 0.03}, "ground_state": {"method": "r²SCAN+rVV10", "program": "dft", "energy_above_hull_meV_per_atom": 26, "magnetic_order": "none"}, "run_times": {"this_property": ["r²SCAN+rVV10 single point with band energies, 6 runs (16 atoms, 3×3×3 k-mesh): from 10 s (bands at 201 k-points) to 19 s (bands at 320 k-points) on 16 vCPUs, summing to 91 s.", "BoltzTraP2, band interpolation and Boltzmann transport (16 atoms, 8 bands, 488 irreducible k-points): 14 s on 4 vCPUs (AMD EPYC).", "Together these used 25 vCPU-minutes."]}}